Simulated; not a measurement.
{"molecule": "SiOCl2", "what": "The cross section and rate for the ionisation of dichlorooxosilicon by electrons, with its polarisability, in the gas", "formula": "Cl2OSi", "about": "Each species is calculated as one molecule in vacuum, in its lowest form found. Molecules are chosen to fill series, and some have never been made.", "series": ["The ions of MOCl2, in the gas", "The ions of Si(O)X2, in the gas", "The ions of SiOClₙ, in the gas"], "method": {"structure": "The lowest form found of the neutral, a singlet, from starts that the learned potential OrbMol-v2 proposed. It was relaxed in ωB97X-D3(BJ), in PySCF.", "cross_section": "The binary-encounter-Bethe (BEB) model of Kim and Rudd (Phys. Rev. A 50, 3954), a formula with no fitted constant, on the binding and kinetic energies of Hartree–Fock orbitals from PySCF 2.15.1. Those are in def2-TZVP. The level with the largest share (94%) of the orbital that ωB97X-D3(BJ)'s ion lacks is moved to ωB97M-V's vertical ionisation energy, as is any that lies above that, and the others keep Hartree–Fock's energies, which are often too deep. The rates depend strongly on those levels, so they're rougher than the peak. It's the total over all the ions that a collision gives, but leaves out excitation followed by autoionisation. Orbitals of like energies are listed together. Atoms beyond Ne have that basis uncontracted, and SBKJC core potentials, after Huo and Kim (Chem. Phys. Lett. 319, 576). Ionisation from those cores is left out.", "on_G₀W₀'s_levels": "The same sum, on ωB97X-D3(BJ)'s orbitals in that basis, with their binding energies from PySCF's G₀W₀ (density-fitted, by analytic continuation), and with no level moved. Each estimates a band of the photoelectron spectrum, without spin–orbit coupling, though beyond about 20 eV a real band often breaks up into satellites. Levels that DFT puts deeper than 40 eV only keep DFT's energies, and are marked so. A level's make-up is Löwdin's, in the free atoms' orbitals.", "dipole_and_polarisability": "ωB97M-V without its VV10 term, in PySCF, with all electrons in x2c-TZVPPall and diffuse functions. The polarisability is the electronic part alone, from the dipole in small static fields."}, "checks_against_measurements": ["On 13 measured peak cross sections of main-group molecules (etchants, CO2 and halides of Si, Ga, Ge and Sn), BEB on Hartree–Fock's levels is off by a mean of 1.54 Å² (20.6%), and it misses the limits that were set beforehand (20% in values, 50% in their differences, and 85% of those with the right sign). Its mean signed error is -9.8%, and its largest is 3.71 Å². Its differences between related molecules are 38% off, and 10 of the 11 that are clearly not zero have the right sign. On those 13, BEB on G₀W₀'s levels is off by 22.7%, and misses the limits too. On 7 more (alcohols, oxides of nitrogen and C2H2), which are too few to judge, the two are off by 12.5% and 20.6%, or 16.1% and 19.5% with a rough value for SiMe4.", "The rates, and the cross sections away from the peak, aren't checked.", "On 240 measured photoelectron bands up to 20 eV, of 50 small closed-shell molecules with no metal (matched in order), G₀W₀ is off by a mean of 0.24 eV (1.6%) and at most 1.0 eV, which passes the limit of 3% that was set beforehand. On 58 measured first bands of closed shells, many with heavy atoms, G₀W₀ is off by a mean of 0.15 eV (1.3%) and at most 0.5 eV, which passes the limit of 3% that was set beforehand. Radicals' aren't checked.", "On 16 measured polarisabilities (of hydrides, halides, three metallocenes and OsO4), ωB97M-V is off by a mean of 0.31 Å³ (3.6%), which passes the limit of 6% that was set beforehand, as do its trends. It had no case like this one, so this counts as unchecked."], "vertical_ionisation_energy_eV": {"ωB97M-V": 11.19, "PBE0-D3(BJ)": 11.07, "r²SCAN-D4": 10.97, "B2GP-PLYP-D3(BJ)": 11.31, "CCSD(T)": 11.35}, "Hartree–Fock_orbitals_[binding_eV,kinetic_eV,electrons]": [[12.7, 49.3, 4, "moved to the ionisation energy"], [13.9, 28.5, 2], [14.1, 23.4, 2], [14.3, 40.2, 2], [15.2, 22.2, 2], [15.5, 36.9, 2], [16.5, 24.3, 2], [19.1, 23.0, 2], [31.1, 15.1, 2], [31.8, 16.7, 2], [34.5, 68.8, 2], [558.5, 794.6, 2]], "BEB_cross_section_Å²": {"12 eV": 0.124, "15 eV": 0.76, "20 eV": 2.92, "30 eV": 6.17, "50 eV": 8.96, "70 eV": 9.65, "100 eV": 9.48, "200 eV": 7.59, "500 eV": 4.47, "1000 eV": 2.71}, "its_peak": {"eV": 78, "Å²": 9.69}, "BEB_rate_coefficient_for_Maxwellian_electrons_m³_per_s": {"kT = 2 eV": {"value": 1.2e-16, "with_the_methods'_highest_and_lowest_ionisation_energies": [1.1e-16, 1.3e-16]}, "kT = 3 eV": {"value": 1.3e-15, "with_the_methods'_highest_and_lowest_ionisation_energies": [1.2e-15, 1.3e-15]}, "kT = 5 eV": {"value": 1e-14, "with_the_methods'_highest_and_lowest_ionisation_energies": [9.8e-15, 1e-14]}, "kT = 10 eV": {"value": 6e-14, "with_the_methods'_highest_and_lowest_ionisation_energies": [5.9e-14, 6.1e-14]}}, "on_G₀W₀'s_levels": {"G₀W₀_levels_[binding_eV,kinetic_eV,electrons,make-up]": [[11.5, 53.5, 2, "78% O 2p"], [11.9, 49.5, 2, "76% O 2p"], [13.1, 27.0, 2, "91% Cl 3p"], [13.1, 50.2, 2, "61% O 2p, 33% Cl 3p"], [13.5, 23.7, 2, "99% Cl 3p"], [14.4, 21.8, 2, "74% Cl 3p"], [14.4, 29.2, 2, "72% Cl 3p"], [15.6, 23.8, 2, "77% Cl 3p"], [17.9, 22.4, 2, "58% Cl 3p"], [26.5, 15.2, 2, "85% Cl 3s"], [27.2, 23.4, 2, "68% Cl 3s"], [29.2, 62.6, 2, "65% O 2s"], [522.2, 793.9, 2, "100% O 1s", "DFT's"]], "BEB_cross_section_Å²": {"12 eV": 0.0428, "15 eV": 0.889, "20 eV": 3.34, "30 eV": 6.82, "50 eV": 9.8, "70 eV": 10.5, "100 eV": 10.2, "200 eV": 8.11, "500 eV": 4.75, "1000 eV": 2.87}, "its_peak": {"eV": 76, "Å²": 10.5}, "BEB_rate_coefficient_for_Maxwellian_electrons_m³_per_s": {"kT = 2 eV": 1.2e-16, "kT = 3 eV": 1.4e-15, "kT = 5 eV": 1.1e-14, "kT = 10 eV": 6.6e-14}, "agreement": "Its first level, at 11.49 eV, is 3% above ωB97M-V's vertical ionisation energy. Its peak is 8% above that on Hartree–Fock's levels, and its rate at kT = 3 eV is 9% above theirs."}, "in_ωB97M-V": {"dipole_moment_D": 3.27, "mean_polarisability_Å³": 7.94}, "atoms_in_ωB97X-D3(BJ)_Å": "Si 0.000 0.000 0.000; O 1.496 -0.146 0.078; Cl -1.233 -1.136 -1.095; Cl -1.097 1.367 0.969", "run_times": ["ωB97X-D3(BJ) relaxations of a neutral species, with its vibrations, and its single points in four functionals and with spin–orbit coupling, and its ions at that structure, its Hartree–Fock orbitals and its dipole in small fields, in PySCF (4 atoms): 191 s on 4 vCPUs (AMD EPYC).", "ωB97X-D3(BJ) single points of a neutral and its cation, with the neutral's Hartree–Fock orbitals and G0W0 levels, in PySCF (4 atoms): 21 s on 4 vCPUs (AMD EPYC)."]}